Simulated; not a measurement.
{"formula": "CaZn3Ga2", "space_group": "Immm", "property": "orbital make-up of the electronic states", "method": {"name": "r²SCAN, with Löwdin's projections of the states", "program": "our DFT code", "known_error": "In our tests on 61 crystals, our DFT code and VASP agreed within 0.05 eV on a centre and 1 point on a share nine times in ten, but another choice of orbitals often changes a share by 10 to 60% of itself, and typically moves a centre by 0.1 eV, or by 0.3 for an early metal's d and 0.7 for a metal's p."}, "notes": ["Our DFT code projects the states on free atoms' orbitals, made orthogonal by Löwdin's method, and our own script averages over energy, so counts and shares are approximate.", "A shell's centre is the mean energy of the middle 80% of its filled states, over all its element's atoms, and its marks are the means around their 10% and 90% points. Its count includes its share of the bonds, so a formally empty shell has one too.", "In our tests against measurement (in arXiv:1505.05245 and arXiv:2007.11150), r²SCAN put the d states of Zn and Cd 1.6 to 3.2 eV too high.", "Energies are from the Fermi level, and states are counted down to −17 eV. A shell may have gaps between its marks, so its centre is a mean and needn't be a level. Weight in a distant band can pull a mark far out, and the centre too.", "Densities of states are of both spins, and are converged to about 5%, except beside narrow peaks and in dips. Those at the Fermi level are averaged over about 0.1 eV, so beside a steep edge they take in its tail.", "The rest of the states lies in shells that aren't named, such as most elements' outer s, or in no orbital, as between the atoms. Most metals' empty p shells aren't projected on, so their neighbours' counts and shares take in part of that weight.", "The empty d shell of Ca is projected on for the shares, and not for the counts.", "The d shell of Ca is wide enough to take in part of the neighbours' states, so its weight at the Fermi level can be too high."], "values": {"filled_shells": {"Zn 3d": {"electrons_per_atom": 10.0, "centre_eV": -7.49, "lower_mark_eV": -7.8, "upper_mark_eV": -7.1}, "Ga 4s": {"electrons_per_atom": 1.5, "centre_eV": -6.53, "lower_mark_eV": -9.0, "upper_mark_eV": -2.3}, "Ga 4p": {"electrons_per_atom": 3.4, "centre_eV": -2.63, "lower_mark_eV": -6.6, "upper_mark_eV": -0.5}}, "states_at_the_fermi_level_per_eV_per_atom": 0.24, "mean_states_per_eV_per_atom_in_ranges_from_the_fermi_level": {"−1.5 to 0 eV": 0.38, "−0.3 to 0 eV": 0.29, "0 to 0.3 eV": 0.2, "0 to 1.5 eV": 0.26}, "shares_at_the_fermi_level_percent": {"Ga 4p": 52, "Ca 3d": 22, "Ga 4s": 3, "Zn 3d": 2, "the rest": 21}, "states_at_the_fermi_level_per_eV_per_atom_of_its_element": {"Ca 3d": 0.32, "Zn 3d": 0.009, "Ga 4s": 0.025, "Ga 4p": 0.38}}, "structure": {"cell": {"a": 4.318, "b": 7.569, "c": 13.423}, "sites": [["Ca", "4i", 0, 0, 0.1362], ["Zn", "4g", 0, 0.338, 0], ["Zn", "8l", 0, 0.1943, 0.331], ["Ga", "4h", 0, 0.3353, 0.5], ["Ga", "4j", 0.5, 0, 0.3146]], "relaxed_in": "r²SCAN", "starting_structure": "a calculated one from the Alexandria database"}, "ground_state": {"method": "r²SCAN", "program": "our DFT code", "energy_above_hull_meV_per_atom": 101, "magnetic_order": "none"}, "notes_on_the_results": {"notes": ["Within 1.5 eV of the Fermi level the density of states, per eV and atom and averaged over about 0.1 eV, is highest (0.43) at −0.75 eV. Within 1.5 eV of the Fermi level it is lowest (0.17) at +0.60 eV."]}, "run_times": {"this_property": ["Our DFT code, r²SCAN single point with density of states, 2 runs (12 atoms, 9×9×9 k-mesh, 16×16×16 k-mesh for the density of states): 74 s to 1.9 min each on 16 vCPUs (Intel Xeon).", "Of these, the runs added for the analysis of the shells (methods run: r²SCAN) used 20 vCPU-minutes.", "Of these, the runs added for the analysis of the Fermi level (methods run: r²SCAN) used 30 vCPU-minutes.", "A calculation may also rest on runs that weren't added for it."]}}